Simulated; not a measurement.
{"formula": "TlCeNbO5", "space_group": "C2/c", "property": "orbital make-up of the electronic states", "method": {"name": "r²SCAN, with Löwdin's projections of the states", "program": "our DFT code", "known_error": "In our tests on 61 crystals, our DFT code and VASP agreed within 0.05 eV on a centre and 1 point on a share nine times in ten, but another choice of orbitals often changes a share by 10 to 60% of itself, and typically moves a centre by 0.1 eV, or by 0.3 for an early metal's d and 0.7 for a metal's p."}, "notes": ["Our DFT code projects the states on free atoms' orbitals, made orthogonal by Löwdin's method, and our own script averages over energy, so counts and shares are approximate.", "A shell's centre is the mean energy of the middle 80% of its filled states, over all its element's atoms, and its marks are the means around their 10% and 90% points. Its count includes its share of the bonds, so a formally empty shell has one too.", "What a shell has below the lowest energy that is counted, as in the 2s bands of N, O and F, is left out, so its count can be short.", "Energies are from the valence-band top, and states are counted down to −12 eV, or −17 for Tl 6s. A shell may have gaps between its marks, so its centre is a mean and needn't be a level. Weight in a distant band can pull a mark far out, and the centre too.", "The shares of the highest filled and the lowest empty state are means over any states that are degenerate with them. Those within 0.3 eV can differ, since a flatter band nearby can outweigh that state.", "The rest of the states lies in shells that aren't named, such as most elements' outer s, or in no orbital, as between the atoms. Most metals' empty p shells aren't projected on, so their neighbours' counts and shares take in part of that weight.", "The d shell of Ce is wide enough to take in part of the neighbours' states, so its weight in the filled states can be too high.", "These states are calculated without spin–orbit coupling, which would split Ce 4f and Tl 6p.", "The remaining notes are on the crystal's structure and ground state.", "The gap in r²SCAN is typically 20 to 30% too narrow, by our tests.", "With spin–orbit coupling a gap in r²SCAN is usually too narrow, so it needn't be nearer the real one than the gap without."], "values": {"filled_shells": {"Tl 6s": {"electrons_per_atom": 1.9, "centre_eV": -2.34, "lower_mark_eV": -4.5, "upper_mark_eV": -0.1}, "Tl 6p": {"electrons_per_atom": 0.5, "centre_eV": -2.3, "lower_mark_eV": -3.5, "upper_mark_eV": -0.8}, "Ce 5d": {"electrons_per_atom": 1.4, "centre_eV": -2.77, "lower_mark_eV": -4.1, "upper_mark_eV": -1.3}, "Ce 4f": {"electrons_per_atom": 0.9, "centre_eV": -1.23, "lower_mark_eV": -2.7, "upper_mark_eV": -0.3}, "Nb 4d": {"electrons_per_atom": 2.6, "centre_eV": -3.19, "lower_mark_eV": -4.0, "upper_mark_eV": -2.1}, "O 2p": {"electrons_per_atom": 4.7, "centre_eV": -1.97, "lower_mark_eV": -3.6, "upper_mark_eV": -0.7}}, "shares_within_0.3_eV_of_the_valence_band_top_percent": {"O 2p": 55, "Tl 6s": 28, "Ce 4f": 10, "Tl 6p": 1, "Nb 4d": 1, "Ce 5d": 1, "the rest": 4}, "shares_within_0.3_eV_of_the_conduction_band_bottom_percent": {"Ce 4f": 97, "O 2p": 2, "Nb 4d": 1}, "shares_of_the_highest_filled_state_percent": {"O 2p": 55, "Tl 6s": 34, "Ce 4f": 5, "Nb 4d": 1, "Tl 6p": 1, "Ce 5d": 1, "the rest": 2}, "shares_of_the_lowest_empty_state_percent": {"Ce 4f": 99}}, "structure": {"cell": {"a": 7.721, "b": 10.345, "c": 8.082, "beta": 114.99}, "sites": [["Tl", "4e", 0, 0.3198, 0.25], ["Ce", "4a", 0, 0, 0], ["Nb", "4e", 0, 0.6878, 0.25], ["O", "4e", 0, 0.0655, 0.25], ["O", "8f", 0.091, 0.2076, 0.6162], ["O", "8f", 0.1933, 0.4168, 0.9056]], "relaxed_in": "r²SCAN", "starting_structure": "a calculated one from the Alexandria database"}, "ground_state": {"method": "r²SCAN", "program": "our DFT code", "energy_above_hull_meV_per_atom": 101, "magnetic_order": "none"}, "run_times": {"this_property": ["Our DFT code, r²SCAN single point with density of states (16 atoms, 100 k-points, 800-point k-mesh for the density of states): 54 s on 16 vCPUs (Intel Xeon)."]}}